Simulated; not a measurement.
{"formula": "Rb2LiFeCl6", "space_group": "Fm-3m", "property": "band gap", "method": {"name": "HSE06, without phonons or spin–orbit coupling", "program": "dft", "known_error": "In our tests on 44 magnetic insulators of 3d metals, HSE06 missed the measured gap, mostly an edge of absorption, by 0.7 eV on average, and was usually too wide."}, "notes": ["Whether the gap is direct is judged in the zone of the magnetic cell, which is twice as large as the crystal's primitive cell and folds its bands.", "Excitations within a partly filled d shell can absorb light far below this gap.", "The remaining notes are on the crystal's structure and ground state.", "r²SCAN+U can choose the wrong magnetic order, or give one to a crystal that really has none."], "structure": {"cell": {"a": 9.951}, "sites": [["Rb", "8c", 0.25, 0.25, 0.25], ["Li", "4a", 0, 0, 0], ["Fe", "4b", 0.5, 0.5, 0.5], ["Cl", "24e", 0.2589, 0, 0]], "relaxed_in": "r²SCAN+U (U = 2.5 eV on Fe)", "starting_structure": "a calculated one from the Open Quantum Materials Database"}, "values": {"band_gap_eV": 2.92, "gap_type": "direct", "least_direct_gap_eV": 2.92, "sizes_of_the_largest_moments_within_atomic_spheres_μB": {"Fe": 4.13}}, "ground_state": {"method": "r²SCAN+U", "program": "dft", "energy_above_hull_meV_per_atom": 0, "band_gap_eV": 2.16, "magnetic_order": "antiferromagnetic"}, "run_times": {"this_property": ["HSE06 single point with band energies (20 atoms, 3×3×3 k-mesh, bands at 6 k-points, spin-polarised): 53 s on 16 vCPUs (Intel Xeon)."]}}